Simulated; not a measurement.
{"formula": "Zr6CO", "space_group": "R32", "property": "optical response and colour of a metal", "method": {"name": "r²SCAN", "program": "dft", "known_error": "In our tests on 21 metals, its reflectance near 633 nm missed the measured one by 4 percentage points in the median, but by 19 to 28 in copper, TiN and AuAl₂, and in an earlier test by 38 in VN."}, "notes": ["The spectrum is that of independent particles, without local fields or spin–orbit coupling. The free electrons' damping isn't calculated, but taken as 0.1 eV. The transitions between bands are smeared by 0.1 eV, and their lifetimes, which would smooth peaks and dips, are left out.", "A reflectance is a flat surface's at normal incidence, and the colour is that of its mirror reflection in daylight. They and ε are means over polarisations. The film is free-standing and has that mean ε, and the sunlight is AM1.5G. The sphere is far smaller than the wavelength, and a value for a range is a mean over photon energy.", "The lowest plasmon is taken as the first energy at which ε₁ rises through zero with an ε₂ under 2, or under 5 if that zero is sharp. The strongest peak of energy loss can lie far higher. Over 8 eV ε₁ often grazes zero, so the plasmon can be many eV wide, and another zero could have counted. Its energy hasn't been tested against measurement."], "caution": "The crystal's structure or ground state is in some doubt; see the notes after the results.", "values": {"unscreened_plasma_energy_of_free_electrons_eV": 1.65, "least_unscreened_plasma_energy_over_polarisations_eV": 1.56, "polarisation_of_plasmon_and_onset": "none, as they are those of the mean ε", "lowest_plasmon_eV": 16.27, "interband_onset_eV": null, "reflectance_percent": {"450 nm": 48, "550 nm": 51, "633 nm": 53, "650 nm": 53}, "permittivity_at_633_nm": {"ε1": 1.4, "ε2": 20}, "interband_ε2": {"0.5 eV": 56, "0.75 eV": 46, "1 eV": 33, "1.25 eV": 29, "1.5 eV": 25, "2 eV": 20, "3 eV": 12, "5 eV": 8.4}, "colour_CIELAB": {"L*": 77, "a*": 0, "b*": 3, "C*": 3}, "sunlight_absorbed_by_an_opaque_piece_percent": 45, "daylight_through_a_10_nm_film_percent": 25, "width_of_hyperbolic_range_eV": 0.0, "absorption_of_a_small_sphere_in_water_um2_per_um3": {"400 to 700 nm": 16, "700 to 1350 nm": 5.1}, "mean_interband_ε2_from_800_to_2500_nm": 37}, "structure": {"cell": {"a": 5.693, "c": 31.79}, "sites": [["Zr", "9d", 0.3444, 0, 0], ["Zr", "9e", 0.3447, 0, 0.5], ["Zr", "18f", 0.003, 0.6547, 0.4172], ["C", "6c", 0, 0, 0.2908], ["O", "6c", 0, 0, 0.126]], "relaxed_in": "r²SCAN", "starting_structure": "a calculated one, made by putting other elements into a structure from the Materials Project or the Crystallography Open Database and relaxing it with the learned potential PET-OMat"}, "ground_state": {"method": "r²SCAN", "program": "dft", "energy_above_hull_meV_per_atom": 51, "magnetic_order": "none"}, "notes_on_the_results": {"notes": ["The free electrons' plasma energy is 1.65 eV (1.7 across c and 1.6 along c). The mean ε₁ first rises through zero at 0.36 eV, but with an ε₂ of 69 that is too damped to count as a plasmon. The lowest zero that is sharp, or has little loss, is the plasmon at 16.27 eV.", "The mean ε₂ of the transitions between bands is already over 1 at 0.3 eV, the lowest energy that is looked at, so no onset is given. A clear window, in which it stays under 1 just above the plasmon, is looked for only where the plasmon lies under 5 eV.", "The absorption of a small sphere of it in water has no strong, clear peak between 0.5 and 5 eV, but rises to 58 μm² per μm³ by 5 eV. The sphere's plasmon needs ε₁ near −3.5 and a small ε₂.", "From 4.38 eV to 4.94 eV, ε₁ is negative for one polarisation and positive for another, and that is the widest of several such stretches. But to count as hyperbolic it has to be larger in size than ε₂ in both, and no such range is 0.05 eV wide. Within that stretch it comes nearest at 4.80 eV, where ε is 0.36 + 8.6i across c and −2.3 + 9.7i along c.", "The remaining notes are on the crystal's structure and ground state.", "Another structure of this formula, one from Alexandria in space group P-31c, lies 12 meV per atom below the crystal."]}, "run_times": {"this_property": ["r²SCAN single point with independent-particle optics (16 atoms, 256 k-points, 147 empty bands): 62 min on 4 vCPUs (AMD EPYC)."]}}